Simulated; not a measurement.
{"property": "adsorption energy", "adsorbate": "MoF6", "adsorbate_name": "molybdenum hexafluoride", "adsorbate_formula": "F6Mo", "surface": "bare Rh(111)", "series": ["Adsorption of compounds of Mo on bare Rh(111), changing the ligands", "Adsorption of the compounds MF6 on bare Rh(111), changing the central atom M", "Adsorption of MoF6 on the close-packed faces of bare metals, changing the metal"], "definition": "The energy of the slab with one adsorbate, less those of the relaxed clean slab and the free adsorbate, so that a negative one means binding. It has no zero-point, thermal or spin–orbit term.", "method": "Plane-wave PAW DFT, with a dipole correction and Gaussian smearing of 0.2 eV, extrapolated to none. r²SCAN+rVV10 relaxed the slabs at a cutoff of 570 eV with a shifted 2×2 mesh, and their energies are single points with a Γ-centred 3×3 mesh. rev-vdW-DF2 and vdW-DF2 each relaxed the lowest structure and its references again, with no search of its own (so a looser form may be lower in it) and with the slab scaled to its own lattice, at 510 eV (570 for vdW-DF2). The free adsorbate is in a box, at Γ with 0.01 eV of smearing. The DFT code's cutoffs are the middle of a smooth edge, and its single points have its search for lower electronic states. The slab's runs have no spin, though r²SCAN+rVV10 would lower the clean one's free energy at this smearing by 0.10 eV by making it magnetic, which is probably an artefact.", "slab": "The slab was cut from the bulk crystal, with 4 atomic layers. The lowest 2 are held at the bulk's places. Its cell has 64 Rh, and one adsorbate on one side, which is 1.01 per nm².", "search": "The learned potential PET-MAD with D3 and another learned potential proposed poses from 240 starts and 48 further moves. DFT took a few steps in 7 trials, and went on to relax 3. The search was for the whole molecule, and didn't look for its reactions, whose products may lie much lower. Starts were put in contact, so a barrier may lie between the gas and a structure here.", "known_errors": "Against 16 measured energies of NH₃ and small organic molecules on Cu, Ag, Au and Pt, r²SCAN+rVV10 failed our check. It missed them by 0.22 eV on average (31% of their mean), always binding too strongly, and changes between like cases by 0.22 eV (42%). The other methods' errors in the energies were 11% in rev-vdW-DF2, 34% in vdW-DF2 and 55% in RPBE (4 cases). None of those adsorbates had F or Mo. Against the RPA on its own structures, on Cu, Ru, Mo and TiN, r²SCAN+rVV10 bound molecules more strongly by 0.42 eV on average (44%, in 38 cases), and atoms and radicals by 0.45 eV (12%, in 17). rev-vdW-DF2 did so by 21% and 13%. In 70 random cases, two searches that were at least as thorough as this one differed by over 0.05 eV in five (by up to 1.2 eV, or about 50%), and in a sixth only one of them found a minimum with the molecule whole. So a lower structure is missed in a few per cent or more. In 25 cases, 1.3 to 2 times the area moved the energy by 0.02 eV on average (1%), and 0.19 at most. On ten metallic faces two more held layers moved CO's and O's energies by 0.06 eV on average (2%), and by 0.13 at most.", "adsorption_energy_eV": {"r²SCAN+rVV10": -1.44, "rev-vdW-DF2": -0.69, "vdW-DF2": -0.55}, "log10_of_the_desorption_rate_per_s": {"about": "Only an estimate, which takes the binding energy for the barrier. Its prefactor of 1e16 per second is assumed, and could be off by two or three powers of ten. Each 0.1 eV of error in the energy is about another, and r²SCAN+rVV10 mostly binds too strongly, so the true rate is probably higher, and may lie outside the range. A reaction may come first.", "150 °C": {"r²SCAN+rVV10": -1, "range_over_the_functionals": [-1, 9]}, "300 °C": {"r²SCAN+rVV10": 3, "range_over_the_functionals": [3, 11]}}, "in_r²SCAN+rVV10": {"geometry": {"about": "A bond here is a distance within 0.4 Å of the sum of two covalent radii, or 0.3 Å with H.", "binding": "Its Mo is bonded to 1 Rh of the surface; 4 of its F are each bonded to 1 Rh of the surface.", "bonds_to_the_surface": {"adsorbate Mo (which had bonds to 6 F) to surface Rh": {"ang": [2.28], "bond_index_ICOBI": [1.2]}, "adsorbate F (which had bonds to 1 Mo) to surface Rh": {"ang": [2.05, 2.19, 2.2, 2.21], "bond_index_ICOBI": [0.24, 0.18, 0.15, 0.15]}}, "height_of_its_lowest_F_over_the_outermost_Rh_ang": 2.0, "its_most_changed_bonds_free_and_adsorbed_ang": {"Mo–F": [[1.829, 2.098], [1.829, 2.095], [1.829, 2.014], [1.829, 1.981]]}, "largest_move_in_the_slab_but_for_H_ang": {"Rh": 0.08}, "shortest_distance_to_its_periodic_images_ang": 6.79}, "parts_of_the_energy_eV": {"straining_the_slab": 0.16, "straining_the_adsorbate": 4.51, "joining_the_two_in_those_shapes": -6.11}, "rVV10's_term_within_the_whole_eV": -0.59, "bader_charges_e": {"net_on_the_adsorbate's_atoms": -1.07, "at_its_closest_bonds_before_and_after": {"adsorbate Mo (which had bonds to 6 F)": [3.25, 2.61], "adsorbate F (which had bonds to 1 Mo)": [-0.54, -0.63], "surface Rh": [-0.06, -0.17]}}, "dipole_of_the_free_adsorbate_debye": 0.0, "work_function_clean_and_covered_eV": [5.23, 6.36], "d_band_centre_of_the_clean_site_from_the_fermi_level_eV": {"Rh": -1.91}, "other_relaxed_structures": [{"binding": "Its Mo is bonded to 1 Rh of the surface; 4 of its F are each bonded to 1 Rh of the surface; 1 of its F is bonded to 2 Rh of the surface.", "closest_bonds": ["adsorbate Mo (which had bonds to 6 F) to surface Rh, 2.25 Å", "adsorbate F (which had bonds to 1 Mo) to surface Rh, 2.23 Å"], "energy_from_the_same_zero_eV": -1.35}, {"binding": "3 of its F are each bonded to 1 Rh of the surface.", "closest_bonds": ["adsorbate F (which had bonds to 1 Mo) to surface Rh, 2.23 Å", "adsorbate F (which had bonds to 1 Mo) to surface Rh, 2.23 Å"]}], "structure": {"about": "In Å, from the slab's nearest atom, with z along the outward normal.", "cell_ang": [[10.714, 0.0, 0.0], [-5.357, 9.279, 0.0], [0.0, 0.0, 27.0]], "adsorbate": ["Mo 1.46 -2.02 2.31", "F 0.21 -0.36 2.00", "F 0.89 -1.52 4.02", "F 1.51 -3.77 2.90", "F -0.53 -2.64 2.10", "F 3.40 -2.55 2.16", "F 2.56 -0.37 2.20"], "nearest_atoms_of_the_slab": ["Rh 0.00 0.00 0.00", "Rh -1.31 -2.38 0.07", "Rh 2.74 0.01 0.04", "Rh 4.05 -2.37 0.06", "Rh 1.34 -2.34 0.06", "Rh 0.03 -4.70 -0.01", "Rh 2.70 -4.70 -0.01", "Rh -2.67 -0.02 -0.01", "Rh 1.36 2.31 -0.01", "Rh 5.40 -0.03 -0.01", "Rh -2.66 -4.68 -0.01", "Rh 5.39 -4.68 -0.01", "Rh -1.33 2.30 -0.01", "Rh 4.05 2.29 -0.02"]}}, "as_the_other_functionals_relaxed_it": {"rev-vdW-DF2": {"lattice_longer_by_percent": 0.6, "bond_from_its_Mo_to_Rh_ang": 2.31}, "vdW-DF2": {"lattice_longer_by_percent": 4.3, "binding": "Its Mo is bonded to 1 Rh of the surface; 3 of its F are each bonded to 1 Rh of the surface.", "bond_from_its_Mo_to_Rh_ang": 2.37}}, "orbital_levels_from_the_vacuum_eV": {"about": "An empty level within 1.2 eV of the vacuum is left out.", "r²SCAN+rVV10": {"free_adsorbate": {"highest_filled": -11.13, "lowest_empty": -6.26}}}, "runs_below": "They are those on the slab with its adsorbate, and any that ran out of memory. The references' had like inputs, and are left out with their warnings. The first steps were stopped after six on purpose, which the DFT code can call a failure.", "run_times": ["relaxations with a learned potential, and not DFT (71 atoms): 13 s on one shared H100.", "search for poses with the learned potential PET-MAD-S 1.6.0 and D3 (71 atoms): 545 s on 16 vCPUs (Intel Xeon).", "r²SCAN+rVV10 first steps from several poses in the DFT code, 2 runs (71 atoms): 615 to 1,439 s each on 8 vCPUs (AMD EPYC, Intel Xeon).", "r²SCAN+rVV10 relaxation, 2 runs (71 atoms): 264 to 672 s each on 8 vCPUs (Intel Xeon).", "run in the DFT code that needed more memory: 477 s on 8 vCPUs (AMD EPYC).", "r²SCAN+rVV10 single point (71 atoms): 465 s on 16 vCPUs (Intel Xeon).", "r²SCAN+rVV10 single point, 2 runs (71 atoms): 590 to 1,042 s each on 8 vCPUs (Intel Xeon).", "rev-vdW-DF2 relaxation (71 atoms): 251 s on 8 vCPUs (Intel Xeon).", "rev-vdW-DF2 single point (71 atoms): 90 s on 8 vCPUs (AMD EPYC).", "vdW-DF2 relaxation (71 atoms): 471 s on 8 vCPUs (Intel Xeon).", "vdW-DF2 single point (71 atoms): 113 s on 8 vCPUs (AMD EPYC)."]}